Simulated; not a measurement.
{"formula": "Sr2FeO3F", "space_group": "P4/nmm", "property": "altermagnetism and spin splitting", "method": {"name": "r²SCAN+U (U = 2.5 eV on Fe)", "program": "dft", "known_error": "Its classing of a given order agreed with a second analysis for all 137 antiferromagnets in our tests, so it is as sure as the calculated order and structure."}, "notes": ["In the calculated order, spins are opposed in all of the Fe–Fe pairs at 3.86 Å and in none at 5.47 Å. The real crystal's pattern can be another.", "The remaining notes are on the crystal's structure and ground state.", "In our tests on oxides, the gap in r²SCAN with a U missed measured ones by 0.5 eV on average, and was about as often too wide as too narrow.", "r²SCAN+U can choose the wrong magnetic order, or give one to a crystal that really has none."], "values": {"is_altermagnet": false, "largest_spin_moment_within_a_sphere_μB": 3.78}, "structure": {"origin_choice": 2, "cell": {"a": 3.865, "c": 13.154}, "sites": [["Sr", "2c", 0.25, 0.25, 0.1045], ["Sr", "2c", 0.25, 0.25, 0.3771], ["Fe", "2c", 0.25, 0.25, 0.7719], ["O", "2c", 0.25, 0.25, 0.9174], ["O", "4f", 0.75, 0.25, 0.2544], ["F", "2c", 0.25, 0.25, 0.5658]], "relaxed_in": "r²SCAN+U (U = 2.5 eV on Fe)", "starting_structure": "a measured one from the Crystallography Open Database"}, "ground_state": {"method": "r²SCAN+U", "program": "dft", "energy_above_hull_meV_per_atom": 3, "magnetic_order": "antiferromagnetic"}, "notes_on_the_results": {"notes": ["It isn't an altermagnet, since a translation takes one spin's atoms to the other's, which makes the two spins' bands the same at every k-point. None of the orders that were searched is one."]}}